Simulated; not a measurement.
{"formula": "TiCoGe2", "space_group": "Pbam", "property": "orbital make-up of the electronic states", "method": {"name": "r²SCAN, with Löwdin's projections of the states", "program": "our DFT code", "known_error": "In our tests on 61 crystals, our DFT code and VASP agreed within 0.05 eV on a centre and 1 point on a share nine times in ten, but another choice of orbitals often changes a share by 10 to 60% of itself, and typically moves a centre by 0.1 eV, or by 0.3 for an early metal's d and 0.7 for a metal's p."}, "notes": ["Our DFT code projects the states on free atoms' orbitals, made orthogonal by Löwdin's method, and our own script averages over energy, so counts and shares are approximate.", "A shell's centre is the mean energy of the middle 80% of its filled states, over all its element's atoms, and its marks are the means around their 10% and 90% points. Its count includes its share of the bonds, so a formally empty shell has one too.", "Energies are from the Fermi level, and states are counted down to −12 eV, or −17 for Ti 3d, Ge 4s and Ge 4p. A shell may have gaps between its marks, so its centre is a mean and needn't be a level. Weight in a distant band can pull a mark far out, and the centre too.", "Densities of states are of both spins, and are converged to about 5%, except beside narrow peaks and in dips. Those at the Fermi level are averaged over about 0.1 eV, so beside a steep edge they take in its tail.", "The rest of the states lies in shells that aren't named, such as most elements' outer s, or in no orbital, as between the atoms. Most metals' empty p shells aren't projected on, so their neighbours' counts and shares take in part of that weight.", "The remaining notes are on the crystal's structure and ground state.", "r²SCAN puts the magnetic metals Cr, Fe and Co too low in energy beside many of their compounds, so one that has been made can seem unstable, most of all where that element is among its competing phases."], "caution": "The crystal's structure or ground state is in some doubt; see the notes after the results.", "structure": {"cell": {"a": 8.82, "b": 9.832, "c": 7.673}, "sites": [["Ti", "4g", 0.1667, 0.1823, 0], ["Ti", "8i", 0.1689, 0.4533, 0.2376], ["Co", "4e", 0, 0, 0.2468], ["Co", "8i", 0.0946, 0.7507, 0.2506], ["Ge", "4g", 0.041, 0.621, 0], ["Ge", "4g", 0.1291, 0.9008, 0], ["Ge", "4h", 0.0428, 0.62, 0.5], ["Ge", "4h", 0.1356, 0.9072, 0.5], ["Ge", "8i", 0.1594, 0.1828, 0.3392]], "relaxed_in": "r²SCAN", "starting_structure": "a calculated one from the Materials Project"}, "values": {"filled_shells": {"Ti 3d": {"electrons_per_atom": 3.0, "centre_eV": -2.05, "lower_mark_eV": -5.9, "upper_mark_eV": -0.3}, "Co 3d": {"electrons_per_atom": 8.0, "centre_eV": -2.07, "lower_mark_eV": -4.0, "upper_mark_eV": -0.6}, "Ge 4s": {"electrons_per_atom": 1.4, "centre_eV": -9.3, "lower_mark_eV": -12.2, "upper_mark_eV": -4.5}, "Ge 4p": {"electrons_per_atom": 2.9, "centre_eV": -4.11, "lower_mark_eV": -8.6, "upper_mark_eV": -1.5}}, "states_at_the_fermi_level_per_eV_per_atom": 0.56, "mean_states_per_eV_per_atom_in_ranges_from_the_fermi_level": {"−1.5 to 0 eV": 0.77, "−0.3 to 0 eV": 0.7, "0 to 0.3 eV": 0.61, "0 to 1.5 eV": 0.64}, "shares_at_the_fermi_level_percent": {"Ti 3d": 43, "Co 3d": 37, "Ge 4p": 14, "Ge 4s": 3, "the rest": 3}, "states_at_the_fermi_level_per_eV_per_atom_of_its_element": {"Ti 3d": 0.98, "Co 3d": 0.84, "Ge 4s": 0.033, "Ge 4p": 0.16}}, "ground_state": {"method": "r²SCAN", "program": "our DFT code", "energy_above_hull_meV_per_atom": 32, "magnetic_order": "antiferromagnetic", "kind_of_order_is_decided_in_this_method": false}, "notes_on_the_results": {"notes": ["Within 1.5 eV of the Fermi level the density of states, per eV and atom and averaged over about 0.1 eV, is highest (1.05) at −1.25 eV. Within 1.5 eV of the Fermi level it is lowest (0.51) at +0.95 eV.", "The remaining notes are on the crystal's structure and ground state.", "The magnetic order is undecided, since the lowest states are too close to rank with confidence. DFT often gives a metal weak moments that the real one lacks, so this one's may not be real."]}, "run_times": {"this_property": ["Our DFT code, r²SCAN single point with density of states (48 atoms, 80 k-points, 504-point k-mesh for the density of states, spin-polarised): 40 min on 16 vCPUs (AMD EPYC)."]}}